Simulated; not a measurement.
{"formula": "CaNiTi(PO4)3", "space_group": "R3c", "property": "Bader charges", "method": {"name": "r²SCAN+U (U = 2.4 eV on Ni and 1.4 eV on Ti), with Bader's analysis of the density", "program": "our DFT code", "known_error": "In our tests on over 100 crystals, our DFT code's and VASP's mean charges of an element differed by 0.01 e in the median, and by about 0.3 e at most, in perchlorates, where our DFT code's match a calculation with all the electrons."}, "notes": ["Sites are numbered by element in the order of the structure's list, and are given only where an element's atoms differ by 0.05 e or more.", "A Bader charge is not an oxidation state: in a salt it's usually smaller, and in an alloy it also counts how the atoms share the space.", "Our own script averages the atoms' charges, and gives any maximum of the density on a bond between two like atoms of a non-metal or metalloid to those atoms.", "Electrons between the atoms, as in an electride, count as an atom's unless the density has a maximum there.", "The remaining notes are on the crystal's structure and ground state.", "r²SCAN+U can choose the wrong magnetic order, or give one to a crystal that really has none."], "caution": "The crystal's structure or ground state is in some doubt; see the notes after the results.", "values": {"mean_charges_e": {"Ca": 1.69, "Ni": 1.59, "Ti": 2.5, "P": 3.9, "O": -1.46}, "charges_of_unlike_sites_e": {"O1": -1.43, "O2": -1.51, "O3": -1.44, "O4": -1.45}, "mean_basin_volumes_Å3": {"Ca": 13.2, "Ni": 7.8, "Ti": 6.8, "P": 2.8, "O": 15.7}}, "structure": {"cell": {"a": 8.522, "c": 21.674}, "sites": [["Ca", "6a", 0, 0, -0.0005], ["Ni", "6a", 0, 0, 0.1426], ["Ti", "6a", 0, 0, 0.3507], ["P", "18b", 0.0441, 0.3791, 0.4127], ["O", "18b", 0.0275, 0.2087, 0.6873], ["O", "18b", 0.0304, 0.1909, 0.4125], ["O", "18b", 0.1541, 0.4722, 0.4714], ["O", "18b", 0.1682, 0.4792, 0.7483]], "relaxed_in": "r²SCAN+U (U = 2.4 eV on Ni and 1.4 eV on Ti)", "starting_structure": "a calculated one from the Materials Project"}, "ground_state": {"method": "r²SCAN+U", "program": "our DFT code", "energy_above_hull_meV_per_atom": 64, "magnetic_order": "ferromagnetic"}, "notes_on_the_results": {"notes": ["The remaining notes are on the crystal's structure and ground state.", "The gap depends on the magnetic order: on the k-points of the final runs in r²SCAN+U, an order with opposed spins at +5.3 meV per Ni has a gap of about 0.5 eV, where the given order has none.", "The crystal comes out as a metal with its U, which suits insulators: a U favours moments, and an order of charges or orbitals that would open a gap can be missed."]}, "run_times": {"this_property": ["Our DFT code, r²SCAN+U single point with Bader charges (36 atoms, 6×6×6 k-mesh, spin-polarised): 2.6 min on 16 vCPUs (AMD EPYC)."]}}